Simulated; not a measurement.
{"formula": "Rb4Ge(P2S6)2", "space_group": "C2/c", "property": "relaxed structure and ground state", "method": {"name": "optB86b-vdW", "program": "VASP 6.6.1", "in_general": "The crystal is relaxed with density functional theory in VASP, a plane-wave PAW code, using optB86b-vdW, a nonlocal van der Waals functional, with spin. DFT starts from a learned potential's guess (PET-MAD or PET-OMat) where that lies near the starting structure, and from the starting structure too where the guess goes far. A few collinear magnetic orders are tried wherever a moment survives, and the relaxation keeps the starting symmetry unless such an order lowers it. All this is at 0 K, for perfectly ordered crystals, without zero-point energy, spin–orbit coupling or a Hubbard U. VASP gives the energies, forces and stresses, and our own optimiser moves the atoms and the cell, with the stress corrected for the finite cutoff."}, "values": {"volume_Å3_per_atom": 26.74, "density_g_per_cm3": 2.73, "formation_energy_eV_per_atom": -0.722, "band_gap_eV": 1.93, "least_direct_gap_eV": 1.94, "magnetic_order": "none"}, "structure": {"cell": {"a": 12.134, "b": 7.966, "c": 23.593, "beta": 100}, "sites": [["Rb", "8f", 0.0911, 0.0776, 0.1875], ["Rb", "8f", 0.187, 0.4783, 0.5478], ["Ge", "4e", 0, 0.5286, 0.25], ["P", "8f", 0.0913, 0.294, 0.873], ["P", "8f", 0.149, 0.4353, 0.3846], ["S", "8f", 0.0442, 0.2971, 0.4211], ["S", "8f", 0.0715, 0.3406, 0.6802], ["S", "8f", 0.0713, 0.2123, 0.9495], ["S", "8f", 0.1444, 0.3681, 0.2936], ["S", "8f", 0.184, 0.1615, 0.8262], ["S", "8f", 0.1912, 0.0622, 0.5775]], "relaxed_in": "optB86b-vdW", "starting_structure": "a measured one from the Crystallography Open Database", "before_relaxation": {"space_group": "C2/c", "cell": {"a": 12.322, "b": 8.046, "c": 23.574, "beta": 100.62}, "sites": [["Rb", "8f", 0.0935, 0.0725, 0.1861], ["Rb", "8f", 0.1882, 0.4802, 0.5482], ["Ge", "4e", 0, 0.5259, 0.25], ["P", "8f", 0.0905, 0.2996, 0.8719], ["P", "8f", 0.146, 0.4361, 0.3837], ["S", "8f", 0.0431, 0.303, 0.4194], ["S", "8f", 0.0674, 0.343, 0.6817], ["S", "8f", 0.0683, 0.2154, 0.9465], ["S", "8f", 0.1393, 0.3682, 0.2941], ["S", "8f", 0.1826, 0.1726, 0.8266], ["S", "8f", 0.1983, 0.0642, 0.5784]]}}, "measured": ["Measured at an unlisted temperature: a = 12.322 Å, b = 8.046 Å, c = 23.574 Å and β = 100.62° (Morris et al., Journal of the American Chemical Society, 2012; COD 4119039). The relaxed volume is 2.2% smaller. In the measured cell, the relaxed fractional coordinates put every atom within 0.10 Å of its measured place."], "notes_on_the_results": {"notes": ["Relaxed Rb₄Ge(P₂S₆)₂: space group C2/c, 42 atoms in the primitive cell, 26.74 Å³ per atom, 2.73 g/cm³", "Neighbours: Rb1 has 9 S at 3.25 to 3.81 Å [1 more S at 4.18 Å]. Rb2 has 10 S at 3.39 to 3.89 Å. Ge has 4 S (2 at 2.25 and 2 at 2.27 Å) [GeS₄ tetrahedron, angles 103 to 125°]. P1 and P2 have 3 S at 1.97 to 2.20 Å and 1 P at 2.27 Å. S1 and S5 have 1 P at 1.99 to 2.01 Å and 4 Rb at 3.30 to 3.89 Å. S2 has 1 P at 2.18 Å, 1 Ge at 2.25 Å (P–S–Ge 94°) and 2 Rb at 3.34 and 3.80 Å. S3 and S6 have 1 P at 1.97 to 1.99 Å and 3 Rb at 3.25 to 3.79 Å. S4 has 1 P at 2.20 Å, 1 Ge at 2.27 Å (P–S–Ge 101°) and 3 Rb (1 at 3.39, 1 at 3.58 and 1 at 3.76 Å). The shortest Rb–P distance is 3.81 Å and Rb–Rb 3.98 Å.", "Formation energy: −0.722 eV per atom, from bcc Rb (space group Im-3m), Ge (space group Fd-3m), black P (space group Cmce; measured enthalpies usually start from red P or else from white P, which lies higher) and orthorhombic S₈ (space group Fddd).", "Magnetism: no moments survive from a start with parallel spins.", "Band gap (optB86b-vdW): 1.93 eV, indirect, from a point near k = (0.47, 0, −0.47) to a point near k = (0, 0.08, 0). At their nearest, the two edges' k-points lie 0.26 Å⁻¹ apart. The least direct gap is 1.94 eV, at Γ. Here k is in the reciprocal axes of the conventional cell."]}, "run_times": {"this_calculation": ["The learned potential PET-MAD, first guess at the structure, which DFT may not use (42 atoms): 11 s on 4 vCPUs (Intel Xeon).", "VASP, optB86b-vdW single point, 2 runs (42 atoms): 3.3 min (9 k-points, spin-polarised, light settings) and 10 min (24 k-points) on 32 vCPUs.", "The learned potential PET-OMat, finite-difference Hessian to precondition DFT's relaxation (42 atoms): 11 s on 4 vCPUs (Intel Xeon).", "VASP, optB86b-vdW relaxation (42 atoms, 9 k-points, 6 steps): 26 min on 32 vCPUs (AMD EPYC).", "VASP, optB86b-vdW single point with band energies (42 atoms, 12 k-points, bands at 51 k-points): 29 min on 32 vCPUs (Intel Xeon).", "Together these used 37 vCPU-hours."]}}